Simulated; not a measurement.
{"step": "CH2NH2* → CH2NH* + H*", "face": "Ru(0001)", "about": "Part of a network of reactions for the thermal atomic layer deposition of Ru on itself. The slab was cut from the crystal at rev-vdW-DF2's lattice (a = 2.711, c = 4.276 Å), and is 6.4 Å thick, with its lowest 50% of atoms held. In rev-vdW-DF2's tests of this slab with Cl, CO and an adatom, a finer k-mesh than the energies' moved an energy of adsorption by up to 0.01 eV (0.5%), a wider cell (where the site was the same) by 0.01 eV (0.6%), and more held layers by 0.07 eV (3.3%), where the percentages are of those energies' mean size.", "method": "Plane-wave PAW DFT in our DFT code. rev-vdW-DF2 made the structures and vibrations, from starts that learned potentials proposed, and r²SCAN+rVV10, optB88-vdW and RPBE are single points on those structures. optB88-vdW is close kin to rev-vdW-DF2, so their agreement shows little, and RPBE has no dispersion, so it binds large fragments too weakly. A star marks what is adsorbed. Each fragment is alone in its cell on a clean face, where a film that grows is crowded and rough. Energies are electronic, with no zero-point energy unless they say so. The slab is Ru64, with its lowest 32 atoms held, in a cell of 1.02 nm² by 22.5 Å, with a dipole correction. Its k-mesh is 2×2 shifted for structures and 3×3 shifted for energies, which are extrapolated from a Gaussian smearing of 0.2 eV. Each energy had a search for lower electronic states. rev-vdW-DF2's also tested for a magnet, and the other methods have spin only where it found one. Wavenumbers are with the slab held still, so by the reduced mass the stretch of a bond to one of its atoms is too low, by up to about half where that atom is much the lighter. Reactants and products are each at their lowest found, and apart, from runs that aren't among those timed here. Atoms count as bonded within 1.22 times the sum of their covalent radii plus 0.1 Å, and hollows of different stacking aren't told apart.", "search": "The learned potential PET-MAD began 18 scans and 40 guesses with the bonds half made, and refined the lowest, which it also tried at 24 other places. DFT tried 3 of the lowest paths, and a lower one may exist. Moves between sites and conformers are taken to be faster than the step. One calculator jumped between all these structures, which is the likely cause of any warning on its trajectory's energy.", "known_errors": ["Against 15 barriers of small molecules on Ru, Rh, Ir and NiAl, derived from measurements (three are those of functionals that match molecular beams, one of them RPBE), the mean absolute error was 0.41 eV (46% of the mean size) in rev-vdW-DF2, 0.50 (55%) in r²SCAN+rVV10, 0.35 (39%) in optB88-vdW and 0.16 (18%) in RPBE. On average rev-vdW-DF2 put the 7 from the gas 0.56 eV (77%) too low, the 5 splittings on the surface 0.29 eV (31%) too low and the 3 recombinations 0.28 eV (22%) too high. In rev-vdW-DF2, 29 differences between them of over 0.2 eV (0.87 on average) were 58% off, and 86% had the right sign. So rev-vdW-DF2 missed our pass mark (0.2 eV and 25%, with differences under 50% off and 85% right in sign). RPBE met it. Trends between faces are barely tested. No measured case had a halogen, a precursor or a large ligand, or was on Mo or a silicide.", "A random 162 steps were searched again on PET-MAD alone, about three times as hard and from another seed. In rev-vdW-DF2 its top was over 0.1 eV lower (about 14% of a typical barrier) in 24, and that much higher in 11. Only 10 of the lower ones were converged saddles that lead to the products, and those were at most 0.5 eV lower.", "As a test of the program alone, VASP made r²SCAN+rVV10 single points on the same structures for 1099 steps of smaller fragments without spin. Its barriers differed from our DFT code's by a mean 0.004 eV (0.6% of their mean size), and by at most 0.03."], "outcome": "The top is a saddle that was converged on DFT's forces, with a negative curvature along its mode. DFT relaxations from its two sides gave the structures before and after it. Those could stop at 0.05 eV/Å, so either may be a shelf and no true minimum.", "top_above_the_reactants_eV": {"rev-vdW-DF2": 1.08, "r²SCAN+rVV10": 1.15, "optB88-vdW": 1.09, "RPBE": 1.14, "range": "0.07 eV, 6% of their mean size (0.07 eV without RPBE)"}, "reaction_energy_eV": {"rev-vdW-DF2": -0.23, "r²SCAN+rVV10": -0.23, "optB88-vdW": -0.22, "RPBE": -0.17, "range": "0.06 eV, 28% of their mean size (0.01 eV without RPBE)", "signs": "agree"}, "rates": {"about": "By transition-state theory, at kT/h over the highest in free energy of the top and the two sides, with no tunnelling, diffusion or count of equivalent paths. Where two fragments meet, a constant is per site, and is to be multiplied by both coverages. The adsorbate's atoms vibrate harmonically on a rigid slab, with imaginary modes and those under 50 cm⁻¹ raised to that, which understates the entropy of what is loosely bound.", "°C": [200, 300, 400], "forward": {"rev-vdW-DF2_zero_point_change_to_the_top_eV": -0.16, "rev-vdW-DF2_prefactor_over_the_top_at_300_°C_per_s": "7.7e+12", "log10_rate_constant_per_s": {"rev-vdW-DF2": [3.0, 4.8, 6.0], "r²SCAN+rVV10": [2.3, 4.2, 5.5], "optB88-vdW": [2.9, 4.7, 6.0], "RPBE": [2.4, 4.3, 5.6], "range": [0.7, 0.6, 0.5], "range_without_RPBE": [0.7, 0.6, 0.5]}}, "backward": {"rev-vdW-DF2_zero_point_change_to_the_top_eV": -0.01, "rev-vdW-DF2_prefactor_over_the_top_at_300_°C_per_s": "1.2e+13", "log10_rate_constant_per_s": {"rev-vdW-DF2": [-0.8, 1.6, 3.4], "r²SCAN+rVV10": [-1.6, 1.0, 2.9], "optB88-vdW": [-0.8, 1.6, 3.4], "RPBE": [-0.8, 1.7, 3.4], "range": [0.8, 0.7, 0.5], "range_without_RPBE": [0.8, 0.6, 0.5]}}}, "in_rev-vdW-DF2": {"apart": {"CH2NH2*": "C to 2 Ru; N to 1 Ru", "CH2NH*": "C to 1 Ru; N to 2 Ru", "H*": "H to 3 Ru"}, "along_the_path": {"before": {"eV_against_the_top_on_the_structures_mesh": -1.12, "parting_N4–H6_Å": 1.02, "bonded": "C to 2 Ru; N to 1 Ru"}, "top": {"eV_against_the_top_on_the_structures_mesh": 0.0, "parting_N4–H6_Å": 1.41, "bonded": "C to 1 Ru; N to 2 Ru; H to 1 Ru"}, "after": {"eV_against_the_top_on_the_structures_mesh": -1.31, "parting_N4–H6_Å": 2.97, "bonded": "C to 1 Ru; N to 2 Ru; H to 3 Ru"}}, "at_the_top": {"bonds_to_the_slab_Å": {"C1–Ru(s)": [2.13], "N4–Ru(s)": [2.17, 2.19], "H6–Ru(s)": [1.71]}, "own_bonds_Å": {"C1–H2": 1.1, "C1–H3": 1.1, "C1–N4": 1.47, "N4–H5": 1.03}, "bader_charge_e": -0.32, "bader_charges_e": {"C1": 0.12, "H2": 0.02, "H3": 0.02, "N4": -0.96, "H5": 0.38, "H6": 0.1}, "work_function_eV": {"clean": 5.3, "with_it": 4.65}, "d_band_centre_of_the_bonded_atoms_when_clean_eV": -1.46, "largest_move_of_a_slab_atom_Å": 0.07, "wavenumbers_cm-1": "1175i 164 206 249 448 494 565 613 880 949 1041 1117 1199 1395 1738 2918 2988 3289", "structure_Å": "C1 0.00 0.00 2.04; H2 0.73 0.59 2.62; H3 -0.24 -0.94 2.57; N4 -1.22 0.76 1.76; H5 -1.89 0.89 2.54; H6 -0.87 2.12 1.77; Ru(s) 0.64 -0.31 0.04; Ru(s) -2.09 -0.25 0.05; Ru(s) -0.76 2.07 0.07"}}, "run_times": ["a search for a fragment's poses with the learned potential PET-MAD (70 atoms): 102 s on 16 vCPUs (AMD EPYC).", "a search for a step's saddles with the learned potential PET-MAD (70 atoms): 554 s on 16 vCPUs (AMD EPYC).", "rev-vdW-DF2 search for a saddle and its ends in our DFT code, with the learned potential PET-MAD choosing the steps (70 atoms): 650 s on 16 vCPUs (AMD EPYC).", "rev-vdW-DF2 relaxation of a slab in our DFT code (64 atoms): 29 s on 16 vCPUs (AMD EPYC).", "rev-vdW-DF2 single point on a slab in our DFT code, with a search for lower electronic states, 3 runs (64 to 70 atoms): 16 to 310 s each on 16 vCPUs (AMD EPYC).", "r²SCAN+rVV10 single point on a slab in our DFT code, with a search for lower electronic states, 2 runs (64 to 70 atoms): 130 to 159 s each on 16 vCPUs (AMD EPYC).", "optB88-vdW single point on a slab in our DFT code, with a search for lower electronic states, 2 runs (64 to 70 atoms): 32 to 47 s each on 16 vCPUs (AMD EPYC).", "RPBE single point on a slab in our DFT code, with a search for lower electronic states, 2 runs (64 to 70 atoms): 24 to 33 s each on 16 vCPUs (AMD EPYC).", "rev-vdW-DF2 force constants of an adsorbate by finite differences in our DFT code (70 atoms): 393 s on 16 vCPUs (AMD EPYC)."]}